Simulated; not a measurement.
{"formula": "Rb5NpO6", "space_group": "C2/m", "property": "spin–orbit splittings at the band edges", "method": {"name": "r²SCAN with spin–orbit coupling", "program": "dft", "known_error": "In our tests on 11 semiconductors with no atom heavier than tellurium, r²SCAN's split-off energies were typically 5% under the measured ones (in Carrier and Wei, arXiv:cond-mat/0403409), while its gaps are usually too narrow, and its spin splittings have had only one test against measurement (Sakano et al., arXiv:1205.3005)."}, "notes": ["The bands, and so the gap, were made self-consistent with spin–orbit coupling, with no atom moved.", "The crystal has an inversion, which with time reversal keeps every level twofold, so no band's spins are split.", "Coordinates of k are in the reciprocal axes of the conventional cell.", "The remaining notes are on the crystal's structure and ground state.", "Where empty 5f levels set the gap, that in r²SCAN can be far narrower than a hybrid functional's, and we haven't tested it against measurement.", "With spin–orbit coupling a gap in r²SCAN is usually too narrow, so it needn't be nearer the real one than the gap without."], "structure": {"cell": {"a": 6.809, "b": 11.644, "c": 6.607, "beta": 110.34}, "sites": [["Rb", "2a", 0, 0, 0], ["Rb", "4g", 0, 0.3308, 0], ["Rb", "4h", 0, 0.1658, 0.5], ["Np", "2d", 0, 0.5, 0.5], ["O", "4i", 0.3216, 0, 0.6905], ["O", "8j", 0.1862, 0.3769, 0.6924]], "relaxed_in": "r²SCAN", "starting_structure": "a calculated one from the Alexandria database"}, "values": {"r²SCAN_gap_without_the_coupling_eV": 1.57, "r²SCAN_gap_with_the_coupling_eV": 1.26, "valence_top_at": "zone-boundary point k = (0, 1, 0)", "conduction_bottom_at": "zone-boundary point k = (0, 1, 0.5)", "valence_spin_splitting_meV": 0, "valence_spin_splitting_coefficient_α_eV_Å": 0, "conduction_spin_splitting_meV": 0, "conduction_spin_splitting_coefficient_α_eV_Å": 0}, "ground_state": {"method": "r²SCAN", "program": "dft", "energy_above_hull_meV_per_atom": 0, "magnetic_order": "none"}, "notes_on_the_results": {"notes": ["Without the coupling, the valence edge at the zone-boundary point k = (0.5, 0.5, −0.5) has three levels within 263 meV. With it, the second pair of levels there lies 198 meV lower than the first, and the third 510 meV lower. The closest fit to one threefold level has a split-off energy of 368 meV. That doesn't count as a value, since without the coupling another level lies only 40 meV beyond them, and may be among those pairs.", "Without the coupling, the conduction edge isn't a threefold level that lies clear of the other bands, so it gets no split-off energy."]}, "run_times": {"this_property": ["r²SCAN+SOC single point with band energies (12 atoms, 36 k-points, with a search for the band edges over many further k-points): 4.2 min on 16 vCPUs (Intel Xeon)."]}}